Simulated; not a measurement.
{"formula": "K5CmO5", "space_group": "C2/m", "property": "magnetic ground state among collinear orders", "method": {"name": "r²SCAN", "program": "dft", "known_error": "On compounds of Ce, Yb and the actinides in our tests, it told rightly whether a magnet has a net moment or is an antiferromagnet in 29 of 41, and gave moments to 30 of 43 that have no magnetic order."}, "notes": ["The moments are spins alone, and a site's is that within a sphere whose radius is about 0.4 of its atom's shortest bond.", "A label such as O2 counts that element's sites, in the structure's order.", "The values with spin–orbit coupling rest on a further run, with no atom moved and the spins started along c. All the others leave it out.", "Nearly all the compounds of Cm from which the hull is built are copies of like elements' compounds, so a missing competing phase is likelier than usual.", "A partly filled 5f shell has several states in r²SCAN, and a calculation can end in one that is up to 0.1 eV per atom above the lowest, with another gap and another ranking of the magnetic orders.", "The moments on curium are the spins alone, without the orbital moment, which opposes the spin and is usually as large or larger. The real moments on curium, and their order, may be quite different, or they may vanish.", "r²SCAN puts the filled 5f levels of curium too high and the empty ones too low, so the real gap may be much wider than r²SCAN's, as it was by 1.5 to 2 eV in our tests of three dioxides."], "caution": "Some of these results are doubtful; see the notes after them.", "values": {"magnetic_order": "antiferromagnetic", "kind_of_order_is_decided_in_this_method": true, "net_moment_μB_per_formula_unit": 0.0, "site_moments_μB": {"Cm": [5.08, -5.08], "O2": [0.16, -0.16], "O3": [0.18, -0.18]}, "with_spin_orbit": {"sizes_of_spin_moments_μB": {"Cm": 4.85, "O": {"from": 0.0, "to": 0.15}}}, "without_it_on_the_same_k_points": {"sizes_of_spin_moments_μB": {"Cm": 5.08, "O": {"from": 0.0, "to": 0.18}}}, "list_of_orders": [{"order": "the ground state's order (spins opposed in all of the Cm–Cm pairs at 5.11 Å, half at 6.56 Å and all at 7.24 Å)", "energy_meV_per_magnetic_atom": -1.6}, {"order": "spins opposed in all of the Cm–Cm pairs at 5.11 Å, half at 6.56 Å and none at 7.24 Å", "energy_meV_per_magnetic_atom": -1.6}, {"order": "spins opposed in none of the Cm–Cm pairs at 5.11 Å, none at 6.56 Å and all at 7.24 Å", "energy_meV_per_magnetic_atom": -0.4}, {"order": "spins opposed in none of the Cm–Cm pairs at 5.11 Å, all at 6.56 Å and all at 7.24 Å", "energy_meV_per_magnetic_atom": 0.0}, {"order": "parallel spins", "energy_meV_per_magnetic_atom": 0}]}, "structure": {"cell": {"a": 12.085, "b": 5.108, "c": 7.242, "beta": 109.86}, "sites": [["K", "2a", 0, 0, 0], ["K", "4i", 0.3066, 0, 0.1934], ["K", "4i", 0.3304, 0, 0.6573], ["Cm", "2c", 0, 0, 0.5], ["O", "2d", 0, 0.5, 0.5], ["O", "4i", 0.1274, 0, 0.3649], ["O", "4i", 0.1343, 0, 0.7803]], "relaxed_in": "r²SCAN", "starting_structure": "a guess, made by putting other elements into a known structure and scaling its cell"}, "ground_state": {"method": "r²SCAN", "program": "dft", "energy_above_hull_meV_per_atom": 0}, "notes_on_the_results": {"notes": ["By their coarse meshes of k-points, the list's energies can be several meV off.", "Spins are opposed in all of the Cm–Cm pairs at 5.11 Å and in half at 6.56 Å. The spins form alternating (1 1 −1) layers, 4.1 Å apart. The pairs that O bridges at over 140° are Cm–O–Cm at 5.11 Å (180°), all opposed.", "This is the lowest state found from six collinear starts. The list's distances and energies, per Cm, are from rougher runs with fewer k-points, on the structure relaxed from parallel spins. With the full k-points, and relaxed only where that promised a gain, this state lies 1.7 meV per Cm below parallel spins. Relaxing this order promised next to no gain, so its structure is the one to which the parallel start relaxed. The list leaves out further states, from 0.0 up."]}}